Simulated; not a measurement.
{"formula": "YBO3", "space_group": "Pnma", "property": "relaxed structure and formation energy", "method": {"name": "r²SCAN", "program": "dft", "known_error": "On oxides and halides in our tests, it missed measured formation enthalpies by 0.07 eV per atom and volumes by 1% on average. Its competing phases and elements may have used any of our builds. Put on one zero, their energies agreed within 0.13 meV per atom in nine of ten, but about one magnetic run in fifty ended in another state."}, "notes": ["A learned potential took the relaxation's first steps, and DFT finished it. No distortion of lower symmetry was looked for, except any that an order of spins or orbitals brings, so the crystal may be unstable against one.", "The hull is built from a list of measured and predicted phases of these elements, in the same method. Most of those were relaxed by a learned potential and then loosely by DFT, which in a few left the potential's cell as it was.", "In our tests the cohesive energies of 22 transition metals missed by 0.4 eV per atom on average, and a compound carries its elements' errors in proportion.", "A label such as O1 counts that element's sites, in the structure's order.", "The formation energy is relative to hcp Y (ferromagnetic in r²SCAN, unlike the real metal; the moments lower that metal by about 40 meV per Y atom), α-rhombohedral B and O₂ molecules.", "The gap in r²SCAN is typically 20 to 30% too narrow, by our tests."], "values": {"formation_energy_eV_per_atom": -3.333, "energy_above_hull_meV_per_atom": 44, "cohesive_energy_eV_per_atom": 7.1, "band_gap_eV": 5.52, "gap_is_direct": true, "least_direct_gap_eV": 5.52, "density_g_per_cm3": 4.09, "volume_Å3_per_atom": 12.01, "magnetic_order": "none", "dimensions_of_bonding": 3, "is_polar": false, "nearest_neighbours_Å": {"B–O": 1.37, "Y–O": 2.28}, "neighbours": {"Y": "6 O (2 at 2.28 and 4 at 2.29 Å) [YO₆ octahedron, angles 79 to 101°; 2 more O at 3.06 Å]", "B": "3 O (1 at 1.37 and 2 at 1.38 Å)", "O1": "1 B at 1.37 Å and 2 Y at 2.28 Å", "O2": "1 B at 1.38 Å and 2 Y at 2.29 Å"}, "shortest_distances_of_other_pairs_Å": {"Y–Y": 3.91}, "lowest_mixture_of_other_formulas": [{"formula": "Y2B4O9", "space_group": "P-1", "share_of_atoms": 0.75, "formation_energy_eV_per_atom": -3.103, "structure_is_by_analogy": true}, {"formula": "Y2O3", "space_group": "Ia-3", "share_of_atoms": 0.25, "formation_energy_eV_per_atom": -3.871, "structure_is_from": "the Materials Project"}], "energy_above_that_mixture_meV_per_atom": -38}, "measured": ["Measured on YBO3 (Cmcm): volume 10.89 Å³/atom (diffraction)."], "structure": {"cell": {"a": 6.447, "b": 8.387, "c": 4.44}, "sites": [["Y", "4a", 0, 0, 0], ["B", "4c", 0.1322, 0.25, 0.4711], ["O", "4c", 0.0322, 0.25, 0.1991], ["O", "8d", 0.1806, 0.1059, 0.6046]], "relaxed_in": "r²SCAN", "before_relaxation": {"source": "a calculated one from the Materials Project", "space_group": "Pnma", "cell": {"a": 6.481, "b": 8.476, "c": 4.52}, "sites": [["Y", "4a", 0, 0, 0], ["B", "4c", 0.1332, 0.25, 0.4633], ["O", "4c", 0.043, 0.25, 0.1867], ["O", "8d", 0.1777, 0.106, 0.5975]]}}, "notes_on_the_results": {"notes": ["Through its 6 O, Y shares corners with 6 Y (Y–O–Y 118 to 133°) and 6 B. Through its 3 O, B shares corners with 6 Y.", "The crystal lies 44 meV per atom above another structure of this formula, one from the Materials Project in space group Cmcm. That structure has a formation energy of −3.377 eV per atom and 10.9 Å³ per atom, and is listed with 30 atoms in its primitive cell. On its own mesh of k-points, that structure's gap is 5.9 eV in r²SCAN.", "No moments survive from a start with parallel spins.", "The band gap is direct, at Γ."]}, "run_times": {"relaxation_and_ground_state": ["The learned potential PET-MAD, first guess at the structure, which DFT may not use (20 atoms): 12 s on 4 vCPUs (AMD EPYC).", "r²SCAN single point, 2 runs (20 atoms): 13 s (144 k-points) and 14 s (54 k-points, spin-polarised) on 4 vCPUs (AMD EPYC).", "r²SCAN relaxation (20 atoms, 54 k-points, 6 steps): 14 s on 4 vCPUs (Intel Xeon 6975P-C).", "r²SCAN single point with band energies, 2 runs (20 atoms, 54 k-points): 12 s (bands at 4 k-points) and 18 s (bands at 68 k-points) on 4 vCPUs (Intel Xeon).", "Together these used 5.5 vCPU-minutes."]}}